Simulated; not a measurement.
{"formula": "Ti3SnH", "space_group": "Pm-3m", "property": "electric field gradients and quadrupole couplings", "method": {"name": "r²SCAN", "program": "dft", "known_error": "In our tests on 74 crystals, none a known magnet or with a U, 83 quadrupole couplings lay typically 10% from the measured ones, but small ones can be far off, and in four salts with nearly degenerate d orbitals Fe's Mössbauer splittings were mostly 1.6 to 3 times too large."}, "notes": ["The gradients are for atoms at rest. Vzz is the tensor's principal value of largest size. A coupling is the size of eQVzz/h, for the isotope's tabulated quadrupole moment Q (Stone, IAEA, INDC(NDS)-0833, 2021).", "Spin–orbit coupling is left out, which can move the gradients at and beside Sn. In our tests it moved some heavy elements' by next to nothing, and Bi's in Bi₂Se₃ by over half.", "The gradients are those of the magnetic state, whose order, uneven filling of the orbitals or slight distortion can give a site a gradient or an asymmetry that the structure's symmetry forbids. Where it makes a site's atoms differ, the largest is given. An NQR line leaves out the hyperfine field of that order, which would split it.", "Our tests had no ²H."], "caution": "Some of these results are doubtful; see the notes after them.", "structure": {"cell": {"a": 4.167}, "sites": [["Ti", "3c", 0, 0.5, 0.5], ["Sn", "1a", 0, 0, 0], ["H", "1b", 0.5, 0.5, 0.5]], "relaxed_in": "r²SCAN", "starting_structure": "a calculated one from the Materials Project"}, "values": {"sites": {"Ti": {"Vzz_1e21_V_per_m2": -3.79, "asymmetry": 0.05, "Vzz_axis": "along ⟨100⟩ (towards a neighbouring H)", "isotope": "49Ti", "quadrupole_coupling_size_MHz": 22.7, "highest_NQR_line_MHz": 4.85}, "Sn": {"Vzz_1e21_V_per_m2": 0.78, "asymmetry": 0.0}, "H": {"Vzz_1e21_V_per_m2": 0.01}}}, "ground_state": {"method": "r²SCAN", "program": "dft", "energy_above_hull_meV_per_atom": 0, "magnetic_order": "antiferromagnetic", "kind_of_order_is_decided_in_this_method": false}, "notes_on_the_results": {"notes": ["Among the atoms of Ti, Vzz lies along 3 different directions.", "At Sn and H, a coarser mesh of k-points may change the gradient by up to a quarter, or by 0.04 × 10²¹ V/m² where it is small.", "At H the asymmetry comes out as 0.00, and 2H's coupling and highest NQR line as 0.0006 and 0.0004 MHz. Only Vzz is given as a value, and it shows only that the gradient is near zero, since in a metal so small a one may be mostly the k-mesh's noise.", "The remaining notes are on the crystal's structure and ground state.", "The magnetic order is undecided, since the lowest states are too close to rank with confidence. DFT often gives a metal weak moments that the real one lacks, so this one's may not be real.", "In its magnetic order, a distortion strains the crystal by up to 0.4%, which is averaged out in the structure that is given."]}, "run_times": {"this_property": ["r²SCAN single point with electric field gradients, 2 runs (10 atoms, spin-polarised): 29 s (11×11×11 k-mesh) and 61 s (14×14×14 k-mesh) on 16 vCPUs (AMD EPYC)."]}}